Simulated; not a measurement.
{"formula": "EuAg5", "space_group": "P6/mmm", "property": "optical response and colour of a metal", "method": {"name": "r²SCAN", "program": "dft", "known_error": "In our tests on 21 metals, its reflectance near 633 nm missed the measured one by 4 percentage points in the median, but by 19 to 28 in copper, TiN and AuAl₂, and in an earlier test by 38 in VN."}, "notes": ["The spectrum is that of independent particles, without local fields or spin–orbit coupling. The free electrons' damping isn't calculated, but taken as 0.1 eV. The transitions between bands are smeared by 0.1 eV, and their lifetimes, which would smooth peaks and dips, are left out.", "A reflectance is a flat surface's at normal incidence, and the colour is that of its mirror reflection in daylight. They and ε are means over polarisations. The film is free-standing and has that mean ε, and the sunlight is AM1.5G. The sphere is far smaller than the wavelength, and a value for a range is a mean over photon energy.", "r²SCAN puts the filled d bands of Ag too high, so any transitions from them begin too low, in a true metal by some tenths of an eV. These are the figures of the magnetic order that is given, and can change much with that order. The plasma energy and colour can be far off if the moments are false. r²SCAN misplaces the f levels of Eu, so the transitions from or to them are unreliable.", "The lowest plasmon is taken as the first energy at which ε₁ rises through zero with an ε₂ under 2, or under 5 if that zero is sharp. The strongest peak of energy loss can lie far higher.", "The remaining notes are on the crystal's structure and ground state.", "r²SCAN puts Eu's filled 4f levels too high, which narrows the gap of a compound of divalent Eu or closes it, and its volume can be 5% too small.", "r²SCAN can choose the wrong magnetic order in a metal."], "values": {"unscreened_plasma_energy_of_free_electrons_eV": 5.75, "least_unscreened_plasma_energy_over_polarisations_eV": 4.73, "polarisation_of_plasmon_and_onset": "along c", "lowest_plasmon_eV": 3.36, "interband_onset_eV": null, "width_of_clear_window_above_plasmon_eV": 0.0, "reflectance_percent": {"450 nm": 69, "550 nm": 77, "633 nm": 79, "650 nm": 80}, "permittivity_at_633_nm": {"ε1": -14, "ε2": 7.8}, "interband_ε2": {"0.5 eV": 65, "0.75 eV": 33, "1 eV": 23, "1.25 eV": 17, "1.5 eV": 15, "2 eV": 6.9, "3 eV": 2.4, "5 eV": 4.3}, "plasmonic_quality_−ε1/ε2_at_633_nm": 1.7, "colour_CIELAB": {"L*": 90, "a*": -1, "b*": 6, "C*": 7}, "sunlight_absorbed_by_an_opaque_piece_percent": 24, "daylight_through_a_10_nm_film_percent": 47, "width_of_hyperbolic_range_eV": 0.0, "absorption_of_a_small_sphere_in_water_um2_per_um3": {"400 to 700 nm": 50, "700 to 1350 nm": 3.5}, "mean_interband_ε2_from_800_to_2500_nm": 27}, "structure": {"cell": {"a": 5.635, "c": 4.629}, "sites": [["Eu", "1a", 0, 0, 0], ["Ag", "2c", "1/3", "2/3", 0], ["Ag", "3g", 0.5, 0, 0.5]], "relaxed_in": "r²SCAN", "starting_structure": "a measured one from the Crystallography Open Database"}, "ground_state": {"method": "r²SCAN", "program": "dft", "energy_above_hull_meV_per_atom": 0, "magnetic_order": "ferromagnetic"}, "notes_on_the_results": {"notes": ["The free electrons' plasma energy is 5.75 eV (4.7 across c and 7.4 along c). The plasmon is given for light polarised along c, where the crystal conducts best. With the transitions between bands, the lowest plasmon lies at 3.36 eV, where that polarisation's ε₁ rises through zero and ε₂, with the free electrons' part, is 1.6. By axis, the lowest plasmons are: none under 8 eV (a zero at 3.40 eV is too damped) across c and 3.36 eV along c.", "Up to 8 eV, the mean ε₂ of the transitions between bands has a local peak of 5.0 at 4.4 eV. For light polarised along c, the ε₂ of the transitions between bands is already over 1 at 0.3 eV, the lowest energy that is looked at, so no onset is given. But it falls under 1 higher up. Counting only energies below 5 eV, it stays there longest from 2.86 eV, and that stretch ends at 3.24 eV. It is over 1 at the plasmon, so no clear window, in which it would stay under 1, opens there.", "At 633 nm, by axis, ε is −13 + 10i across c and −15 + 2.7i along c. Depending on the polarisation, it reflects 73% across c and 92% along c, a contrast of 19 points.", "Between 0.5 and 5 eV, a small sphere of it in water absorbs with its most prominent peak at 2.96 eV, where its cross-section for each volume is 152 μm² per μm³ and ε is −3.5 + 1.2i for the polarisation that absorbs most. The sphere's plasmon needs ε₁ near −3.5 and a small ε₂.", "From 3.88 eV to 4.45 eV, ε₁ is negative for one polarisation and positive for another, and that is the widest of several such stretches. But to count as hyperbolic it has to be larger in size than ε₂ in both, and no such range is 0.05 eV wide. Within that stretch it comes nearest at 4.20 eV, where ε is 0.81 + 5.1i across c and −0.36 + 4.1i along c."]}, "run_times": {"this_property": ["r²SCAN single point with independent-particle optics (6 atoms, 1,200 k-points, 49 empty bands, spin-polarised): 23 min on 4 vCPUs (AMD EPYC)."]}}